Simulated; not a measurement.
{"formula": "KSn2Cl5", "space_group": "I4/mcm", "property": "lattice thermal conductivity", "of": {"temperature_K": 600}, "method": {"name": "the phonons' Boltzmann equation with three-phonon, four-phonon and isotope scattering, and wave-like tunnelling between branches, on forces from r²SCAN+rVV10", "program": "The DFT code, phono3py 4.13 and FourPhonon 1.3, with our own scripts for the force constants", "known_error": "In our tests near 300 K, some in PBEsol, crystals that were too anharmonic for this method or had imaginary modes came out at 0.3 to 4 times the measured value."}, "notes": ["The crystal is taken as perfectly ordered, and any mixing of its elements on one kind of site, as in a solid solution, would usually lower the conductivity, and greatly if their masses differ widely.", "An element's sites are numbered in the order in which the structure lists them.", "Wavevectors q are in the reciprocal axes of the conventional cell.", "The values leave out spin–orbit coupling.", "The remaining notes are on the crystal's structure and ground state.", "The gap of a halide in r²SCAN+rVV10 is typically 25 to 35% too narrow, by our tests."], "caution": "Some of these results are doubtful; see the notes after them.", "structure": {"cell": {"a": 7.92, "c": 13.712}, "sites": [["K", "4a", 0, 0, 0.25], ["Sn", "8h", 0.1723, 0.6723, 0], ["Cl", "4c", 0, 0, 0], ["Cl", "16l", 0.168, 0.668, 0.3626]], "relaxed_in": "r²SCAN+rVV10", "starting_structure": "a calculated one from the Materials Project"}, "values": {"conductivity_W_per_m_K": null}, "ground_state": {"method": "r²SCAN+rVV10", "program": "dft", "energy_above_hull_meV_per_atom": 0, "magnetic_order": "none"}, "notes_on_the_results": {"notes": ["The conductivity isn't settled, since in displacements as large as thermal motion's at 600 K the cubic forces are 35.2% of the harmonic ones, and we trust force constants of the lattice at rest only up to 30%. The fitted force constants give no imaginary phonon.", "Its phonons' widths are on average 44.0% of their frequencies, counting none as over 100%, where we trust this perturbation theory only up to 8%. Without four-phonon scattering, whose calculated rates are unsure once they are so high, the mean width would be 20.7%. The solution itself came to 0.34 W/(m K), as a mean over directions. That and the figures below may be far off, and count as no values. In our tests, crystals that were too anharmonic mostly came out at 0.4 to 0.9 times their measured conductivities, but CuI at 4 times. The force constants were fitted to the forces in 68 randomly displaced supercells, with Born charges found by perturbation theory with r²SCAN.", "By direction, the solution came to 0.37 W/(m K) in the plane of a and b, and 0.29 along c.", "The heat capacity is 1.53 MJ/(m³ K). In displacements as large as classical thermal motion's, the cubic forces are 35% of the harmonic ones. The strongest bonds set that figure, which says little of a loosely held atom. Over all the modes, most of which carry little heat, the phonons' widths are on average 44.0% of their frequencies, and would be 20.7% without four-phonon scattering. Four-phonon collisions make 42% of the scattering of those that carry the heat.", "Half of the heat is carried by phonons below 60 cm⁻¹, and nine tenths below 217, in a spectrum that reaches 268. Half is carried by free paths of over 0.27 nm, in modes that hold 4.9% of the heat capacity. Half is carried by phonons that are faster than 1.3 km/s, and half by those that live longer than 0.23 ps. These medians follow whichever modes still carry the heat, so more scattering can raise them.", "By frequency, in steps of 25 cm⁻¹ from zero, the shares of the heat are 27, 20, 9, 13, 7, 4, 4, 1, 6 and 6%, with 2% above 250. By branch, counted from the lowest at each wavevector, the first 6 carry 10, 10, 23, 2, 1 and 1%, and the other 42 together 53%.", "These are the 8 modes with the largest shares of the heat on this mesh of 490 wavevectors, each with its number of equivalent wavevectors, its frequency, speed and lifetime, and their joint share: branch 3 at q = (0, 0, 1/5), ×2, 13 cm⁻¹, 2.6 km/s, 11 ps, 6.8%; branch 3 at q = (1/7, 0, 1/5), ×8, 23 cm⁻¹, 2.8 km/s, 1.1 ps, 3.6%; branch 3 at q = (1/7, 0, 0), ×4, 19 cm⁻¹, 3.1 km/s, 1.3 ps, 3.2%; branch 1 at q = (1/7, 0, 0), ×4, 10 cm⁻¹, 1.6 km/s, 4.1 ps, 2.7%; branch 3 at q = (1/7, 1/7, 1/5), ×8, 30 cm⁻¹, 2.7 km/s, 0.86 ps, 2.3%; branch 3 at q = (1/7, 1/7, 0), ×4, 28 cm⁻¹, 2.9 km/s, 0.86 ps, 1.5%; branch 3 at q = (1/7, 0, 2/5), ×8, 29 cm⁻¹, 2.1 km/s, 1.0 ps, 1.5%; branch 1 at q = (1/7, 1/7, 0), ×4, 14 cm⁻¹, 1.6 km/s, 2.6 ps, 1.4%. The modes nearest Γ also stand for the longer waves that the mesh misses, so their shares, and those of the lowest frequencies, depend on the mesh. The four-phonon rates are sampled at random, so the lifetime and share of a mode that is scattered mostly that way can be far off.", "It would be 19% higher without four-phonon scattering, the same with one isotope of each element, and the same by relaxation times, which treat every collision as resisting the flow. Tunnelling between modes gives 82% of it, or 0.28 W/(m K), which is left out of the shares of the heat above. In grains of 100 nm, whose walls scatter every phonon, it is 0.34 W/(m K), or 100% as much. That includes 0.28 W/(m K) of tunnelling, which was calculated again with the walls' scattering added to the modes' widths. Of the heat in those grains, tunnelling aside, half is carried below 65 cm⁻¹ and nine tenths below 219, and the lowest three branches carry 41%. With tunnelling, the conductivity within such a grain is 0.37 W/(m K) along a, 0.37 along b and 0.28 along c. Tunnelling isn't calculated again for the mean values without four-phonon scattering and with one isotope of each element, but is held at 0.28 W/(m K).", "By the fitted force constants, the lowest optical mode at Γ is 33 cm⁻¹, moving the atoms mostly perpendicular to c, with 50% of its kinetic energy on Sn and 44% on Cl (24% on Cl2 and 21% on Cl1); and the lowest mode of the waves that double the cell, at q = (1/2, 1/2, 0), is 20 cm⁻¹, moving the atoms mostly perpendicular to c, with 94% of its kinetic energy on Sn. Under 40 cm⁻¹ the fit can be off by tens of cm⁻¹, and can hide a weak instability. A mode can be low because its atoms are heavy, so these shares needn't show which atom is held most loosely.", "At 600 K its phonons are strongly damped. Heat then also shifts their frequencies, which is left out, and can change the value by a third or more.", "A separate calculation of its harmonic spectrum, by frozen waves, found no imaginary mode at its own wavevectors."]}, "run_times": {"this_property": ["Drawing of randomly displaced supercells: 2 s on 4 vCPUs (AMD EPYC).", "r²SCAN+rVV10 single point, 72 runs: from 7 s (48 atoms, 4 k-points) to 51 s (80 atoms, 4 k-points) on 16 vCPUs, summing to 15 min.", "r²SCAN DFPT permittivity and Born charges with their ground state (16 atoms, 3×3×3 k-mesh, further k-points of its own for the field's response): 10 s on 16 vCPUs (AMD EPYC).", "phono3py and FourPhonon, phonon Boltzmann transport with three-phonon scattering and randomly sampled four-phonon processes, after a fit of force constants to given forces (16 atoms, 490 three-phonon q-points): 4.6 min on 16 vCPUs (AMD EPYC).", "Together these used 5.2 vCPU-hours."]}}